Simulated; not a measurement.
{"formula": "V4OF11", "space_group": "P1", "property": "a calculation that gave no result", "of": {"calculation": "piezoelectricity"}, "method": {"name": "piezoelectricity, for the crystal as relaxed in r²SCAN+U (U = 1 eV on V)", "program": "dft"}, "notes": ["Perturbation theory here doesn't take r²SCAN+U with spin. So this calculation moves atoms for the vibrations and the Born charges, and takes the electronic permittivity from HSE06, or failing that from PBEsol. It also repeats the whole in PBEsol, for comparison.", "The remaining notes are on the crystal's structure and ground state.", "In our tests on five chlorides and bromides, the gap in r²SCAN with a U was up to 1.5 eV too narrow. We have tested no fluoride, whose gap may be several eV too narrow.", "r²SCAN+U can choose the wrong magnetic order, or give one to a crystal that really has none."], "structure": {"cell": {"a": 5.106, "b": 5.336, "c": 7.325, "alpha": 85.84, "beta": 89.45, "gamma": 89.97}, "sites": [["V", "1a", 0, 0, 0], ["V", "1a", 0.0016, 0.0005, 0.502], ["V", "1a", 0.5019, 0.5004, -0.0003], ["V", "1a", 0.5124, 0.5006, 0.4781], ["O", "1a", 0.589, 0.5004, 0.259], ["F", "1a", 0.1208, 0.0021, 0.7541], ["F", "1a", 0.19, 0.3098, 0.4484], ["F", "1a", 0.1886, 0.6907, 0.0507], ["F", "1a", 0.307, 0.8102, 0.4453], ["F", "1a", 0.3135, 0.195, 0.0575], ["F", "1a", 0.3997, 0.4986, 0.7393], ["F", "1a", 0.6859, 0.8058, 0.9397], ["F", "1a", 0.6967, 0.1936, 0.5599], ["F", "1a", 0.8086, 0.6924, 0.5577], ["F", "1a", 0.8103, 0.3082, 0.9456], ["F", "1a", 0.8816, 0.9976, 0.2482]], "relaxed_in": "r²SCAN+U (U = 1 eV on V)", "starting_structure": "a calculated one from the Materials Project"}, "ground_state": {"method": "r²SCAN+U", "program": "dft", "energy_above_hull_meV_per_atom": 2, "magnetic_order": "ferromagnetic"}, "notes_on_the_results": {"notes": ["Under a small strain the magnetic atoms' orbitals changed their filling, so the response couldn't be followed."]}, "run_times": {"this_calculation": ["r²SCAN+U finite-difference Γ-point phonons with their ground state (16 atoms, 108 k-points, spin-polarised): 64 min on 16 vCPUs (AMD EPYC).", "r²SCAN+U single point with Berry-phase polarisation, 108 runs (16 atoms, spin-polarised): from 39 s to 3.2 min (both of those: 280 k-points) on 16 vCPUs, summing to 2.8 h.", "HSE06 single point (16 atoms, 48 k-points, spin-polarised): 35 min on 16 vCPUs (Intel Xeon).", "HSE06 DFPT permittivity and Born charges with their ground state (16 atoms, 48 k-points, further k-points of its own for the field's response, spin-polarised): 10 min on 32 vCPUs (Intel Xeon).", "Together these used 76 vCPU-hours."]}}